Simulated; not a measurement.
{"formula": "Y2S3", "space_group": "P2_1/m", "property": "relaxed structure and ground state", "method": {"name": "rVV10", "program": "VASP 6.6.1", "in_general": "The crystal is relaxed with density functional theory in VASP, a plane-wave PAW code, using rVV10, a nonlocal van der Waals functional, with spin. DFT starts from a learned potential's guess (PET-MAD or PET-OMat) where that lies near the starting structure, and from the starting structure too where the guess goes far. A few collinear magnetic orders are tried wherever a moment survives, and the relaxation keeps the starting symmetry unless such an order lowers it. All this is at 0 K, for perfectly ordered crystals, without zero-point energy, spin–orbit coupling or a Hubbard U. VASP gives the energies, forces and stresses, and our own optimiser moves the atoms and the cell, with the stress corrected for the finite cutoff."}, "structure": {"cell": {"a": 10.235, "b": 4.044, "c": 17.747, "beta": 98.58}, "sites": [["Y", "2e", 0.0123, 0.25, 0.101], ["Y", "2e", 0.3117, 0.25, 0.4798], ["Y", "2e", 0.3118, 0.25, 0.7798], ["Y", "2e", 0.3756, 0.25, 0.0696], ["Y", "2e", 0.6709, 0.25, 0.7193], ["Y", "2e", 0.9508, 0.25, 0.3849], ["S", "2e", 0.1336, 0.25, 0.9682], ["S", "2e", 0.1798, 0.25, 0.3173], ["S", "2e", 0.2322, 0.25, 0.6275], ["S", "2e", 0.4472, 0.25, 0.9247], ["S", "2e", 0.4931, 0.25, 0.232], ["S", "2e", 0.5482, 0.25, 0.5766], ["S", "2e", 0.79, 0.25, 0.8692], ["S", "2e", 0.8633, 0.25, 0.2179], ["S", "2e", 0.8843, 0.25, 0.5328]], "relaxed_in": "rVV10", "starting_structure": "a measured one from the Crystallography Open Database", "before_relaxation": {"space_group": "P2_1/m", "cell": {"a": 10.174, "b": 4.011, "c": 17.523, "beta": 98.6}, "sites": [["Y", "2e", 0.0132, 0.25, 0.102], ["Y", "2e", 0.3111, 0.25, 0.4797], ["Y", "2e", 0.3131, 0.25, 0.7798], ["Y", "2e", 0.375, 0.25, 0.0699], ["Y", "2e", 0.6711, 0.25, 0.719], ["Y", "2e", 0.9507, 0.25, 0.3847], ["S", "2e", 0.1337, 0.25, 0.9683], ["S", "2e", 0.1794, 0.25, 0.3155], ["S", "2e", 0.2326, 0.25, 0.6269], ["S", "2e", 0.4486, 0.25, 0.9243], ["S", "2e", 0.4923, 0.25, 0.232], ["S", "2e", 0.5495, 0.25, 0.5758], ["S", "2e", 0.7891, 0.25, 0.8698], ["S", "2e", 0.8629, 0.25, 0.2183], ["S", "2e", 0.8847, 0.25, 0.5333]]}}, "values": {"volume_Å3_per_atom": 24.21, "density_g_per_cm3": 3.76, "formation_energy_eV_per_atom": -2.194, "band_gap_eV": 1.49, "least_direct_gap_eV": 1.49, "magnetic_order": "none"}, "measured": ["Measured at 293 K: a = 10.174 Å, b = 4.011 Å, c = 17.523 Å and β = 98.60° (European Journal of Solid State and Inorganic Chemistry 29, 1015, 1992; COD 4030479). The relaxed volume is 2.7% larger. In the measured cell, the relaxed fractional coordinates put every atom within 0.04 Å of its measured place."], "notes_on_the_results": {"notes": ["Relaxed Y₂S₃: space group P2_1/m, 30 atoms in the primitive cell, 24.21 Å³ per atom, 3.76 g/cm³", "Neighbours: Y1 and Y3 have 6 S at 2.70 to 2.87 Å [YS₆ octahedron, angles 76 to 109°]. Y2, Y4 and Y6 have 7 S at 2.71 to 3.00 Å. Y5 has 6 S at 2.65 to 2.84 Å [YS₆ octahedron, angles 84 to 98°]. S1, S2, S3 and S8 have 4 Y at 2.67 to 3.00 Å. S4 and S6 have 4 Y at 2.65 to 2.78 Å. S5 and S7 have 5 Y at 2.76 to 2.95 Å. S9 has 5 Y (1 at 2.81, 2 at 2.83 and 2 at 2.89 Å). The shortest Y–Y distance is 3.82 Å.", "Formation energy: −2.194 eV per atom, from hcp Y (space group P6_3/mmc) and orthorhombic S₈ (space group Fddd).", "Magnetism: no moments survive from a start with parallel spins.", "Band gap (rVV10): 1.49 eV, direct, at Γ."]}, "run_times": {"this_calculation": ["VASP, rVV10 single point, 2 runs (30 atoms): 3.9 min (8 k-points, spin-polarised, light settings) and 17 min (30 k-points) on 32 vCPUs (AMD EPYC).", "The learned potential PET-OMat, finite-difference Hessian to precondition DFT's relaxation (30 atoms): 15 s on 4 vCPUs (AMD EPYC).", "VASP, rVV10 relaxation (30 atoms, 8 k-points, 12 steps): 26 min on 32 vCPUs (AMD EPYC).", "VASP, rVV10 single point with band energies (30 atoms, 16 k-points, bands at 57 k-points): 23 min on 32 vCPUs (Intel Xeon).", "Together these used 37 vCPU-hours."]}}